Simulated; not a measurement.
{"formula": "RbSn2Br5", "space_group": "I4/mcm", "property": "the gap and the moments in a hybrid functional", "method": {"name": "a hybrid functional, starting from the crystal as relaxed in r²SCAN+rVV10", "program": "dft", "settings": {"hybrid": "r2SCANh"}, "run_in": "r²SCANh", "as_run": ["The DFT code calculated the crystal as relaxed in r²SCAN+rVV10, with no atom moved, in r²SCANh, which has 10% exact exchange at every range, with the rest of exchange and correlation from r²SCAN."], "in_general": "Bands and any moments are made self-consistent in the hybrid from the ground state's magnetic order, with atoms held and without spin–orbit coupling. The less a crystal screens, the more exact exchange it needs. In our tests against 125 nonmagnetic solids' measured gaps, HSE06 was mostly nearer where PBE0 gave under 5 eV, which averaged 0.5 too wide. PBE0 was nearer above. Beyond 6.5 eV both fell short. The DFT code gives the levels and the moments, and our own scripts find the band edges among them."}, "notes": ["The DFT code calculated the crystal as relaxed in r²SCAN+rVV10, with no atom moved, in r²SCANh, which has 10% exact exchange at every range, with the rest of exchange and correlation from r²SCAN."], "structure": {"cell": {"a": 8.355, "c": 14.604}, "sites": [["Rb", "4a", 0, 0, 0.25], ["Sn", "8h", 0.1777, 0.6777, 0], ["Br", "4c", 0, 0, 0], ["Br", "16l", 0.1605, 0.6605, 0.364]], "relaxed_in": "r²SCAN+rVV10", "starting_structure": "a calculated one from the Materials Project"}, "values": {"band_gap_by_r²SCANh_in_eV": 3.1}, "notes_on_the_results": {"notes": ["Band gap (r²SCANh): 3.10 eV, indirect, from a point near k = (0.3, 0.3, 1) to the zone-boundary point k = (0, 0, 1). The least direct gap is 3.33 eV, at a point near k = (0.04, 0.03, 0.98). r²SCAN+rVV10's own gap is 2.54 eV, and its least direct gap is 2.77 eV. Here k is in the reciprocal axes of the conventional cell."]}, "run_times": {"this_calculation": ["r²SCANh single point with band energies (16 atoms, 16 k-points, bands at 4 k-points): 22 s on 16 vCPUs (AMD EPYC)."]}}